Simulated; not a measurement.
{"formula": "Ti3GaC", "space_group": "Pmmn", "property": "magnetic ground state among collinear orders", "method": {"name": "r²SCAN", "program": "dft", "known_error": "On metals with no moment on V to Ni or in an f shell in our tests, it told rightly whether a magnet has a net moment or is an antiferromagnet in 4 of 7, gave moments to 7 of 18 that have no magnetic order, and made weak magnets' moments several times too large. Its competing phases and elements may have used any of our builds. Put on one zero, their energies agreed within 0.13 meV per atom in nine of ten, but about one magnetic run in fifty ended in another state."}, "notes": ["The moments are spins alone, and a site's is that within a sphere whose radius is about 0.4 of its atom's shortest bond.", "A label such as Ti2 counts that element's sites, in the structure's order.", "r²SCAN can give a metal moments that are too large, or that the real one lacks, and can choose the wrong order."], "caution": "Some of these results are doubtful; see the notes after them.", "structure": {"origin_choice": 2, "cell": {"a": 3.082, "b": 4.291, "c": 10.64}, "sites": [["Ti", "2a", 0.25, 0.25, 0.0574], ["Ti", "2a", 0.25, 0.25, 0.7824], ["Ti", "2b", 0.25, 0.75, 0.4719], ["Ga", "2a", 0.25, 0.25, 0.3137], ["C", "2b", 0.25, 0.75, 0.0779]], "relaxed_in": "r²SCAN", "starting_structure": "a calculated one from the Alexandria database"}, "values": {"magnetic_order": "antiferromagnetic", "kind_of_order_is_decided_in_this_method": true, "net_moment_μB_per_formula_unit": 0.0, "site_moments_μB": {"Ti2": [0.06, -0.06], "Ti3": [0.65, -0.65]}, "list_of_orders": [{"order": "the ground state's order (spins opposed in half of the Ti3–Ti3 pairs at 2.70 Å, all at 3.10 Å, none at 4.27 Å and half at 10.40 Å)", "energy_meV_per_magnetic_atom": -13.2}, {"order": "spins opposed in none of the Ti3–Ti3 pairs at 2.70 Å, none at 3.10 Å, none at 4.27 Å and all at 10.40 Å", "energy_meV_per_magnetic_atom": -3.6}, {"order": "parallel spins", "energy_meV_per_magnetic_atom": 0}, {"order": "spins opposed in half of the Ti3–Ti3 pairs at 2.70 Å, all at 3.10 Å, all at 4.27 Å and half at 10.40 Å (0.5 μB on Ti)", "energy_meV_per_magnetic_atom": 4.8}]}, "ground_state": {"method": "r²SCAN", "program": "dft", "energy_above_hull_meV_per_atom": 89}, "notes_on_the_results": {"notes": ["By their coarse meshes of k-points, the list's energies can be several meV off.", "The crystal lies 89 meV per atom above another structure of this formula, one from OQMD in space group Cmcm.", "Spins are opposed in half of the Ti3–Ti3 pairs at 2.71 Å and in all at 3.08 Å. The spins form (100) layers 1.5 Å apart, two up and two down.", "This is the lowest state found from eight collinear starts. The list's distances and energies, per magnetic atom, are from rougher runs with fewer k-points, on the structure relaxed from parallel spins. With the two compared states relaxed and with the full k-points, this state lies 17.3 meV per magnetic atom below parallel spins. The list leaves out further states, from +27 up. The atoms that count as magnetic here are 1/3 of the Ti.", "In its magnetic order, a distortion shifts atoms by up to 0.03 Å, which is averaged out in the structure that is given."]}}